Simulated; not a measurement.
{"formula": "Ag2Al2SeS3", "space_group": "C2", "property": "point defect", "of": {"defect": "S on Al's site"}, "method": {"name": "r²SCAN supercell at one k-point, searched from several starting structures in PBEsol, corrected for its size, and set against HSE06's band edges", "program": "VASP 6.6.1, with our DFT code for the band edges and the permittivity, and pydefect 0.10.1 for the correction", "known_error": "This sort of defect wasn't checked systematically, but donors' levels deeper than 0.1 eV were 0.4 eV from measured ones on average, and anion vacancies' 0.6 eV; formation energies were 0.5 eV off for Schottky and Frenkel pairs, nearly all in halides, and a like calculation of neutral oxygen vacancies was 0.8 eV off."}, "notes": ["Charges from +3 to −3 were calculated, in a supercell of 48 atoms whose images lie 10.5 Å apart. There, at one mean-value k-point, away from Γ, VASP relaxed 28 defect structures with PBEsol, and then, with r²SCAN, the best at each charge that the defect held. A relaxation stops, often at its first step in the second functional, once it is predicted to gain under 4 meV more in the first or 8 meV in the second, and that gain is counted. One that runs out of steps may have up to 50 meV left. The size correction (after Kumagai and Oba) uses a static permittivity of 7.7 to 8.0 by axis.", "The remaining notes are on the crystal's structure and ground state.", "r²SCAN puts Cu's and Ag's filled d levels too high, so such a compound's gap is typically 0.6 to 1.1 eV too narrow, and can close."], "caution": "Some of these results are doubtful; see the notes after them.", "values": {"host_band_gap_eV": 2.91, "stable_charges": [1, 0, -1, -2, -3], "transition_levels": [{"charges": "+1/0", "above_valence_band_eV": 0.7, "below_conduction_band_eV": 2.21}, {"charges": "0/-1", "above_valence_band_eV": 1.25, "below_conduction_band_eV": 1.66}, {"charges": "-1/-2", "above_valence_band_eV": 2.25, "below_conduction_band_eV": 0.66}, {"charges": "-2/-3", "above_valence_band_eV": 2.44, "below_conduction_band_eV": 0.48}], "formation_energy_with_fermi_level_at_valence_band_top_eV": {"+2": 2.76, "+1": 2.56, "0": 3.27, "-1": 4.52, "-2": 6.77, "-3": 9.21}, "formation_energy_with_fermi_level_in_mid_gap_eV": 3.06, "growth_for_these_energies": {"favours_the_defect": "most", "chemical_potentials_from_elements_at_0_K_eV": {"S": -0.34, "Al": -2.7}, "in_equilibrium_with": ["elemental Se", "solid AgAlS₂ from the Materials Project", "solid AgSe₂ (structure by analogy)"]}, "opposite_growth": {"chemical_potentials_from_elements_at_0_K_eV": {"S": -1.08, "Al": -1.49}, "in_equilibrium_with": ["elemental Ag", "solid AgAlSe₂ from the Materials Project", "solid Al₂S₃ from the Materials Project"], "adds_to_formation_energy_eV": 1.95}, "unpaired_electrons": {"+1": 0, "0": 1, "-1": 0, "-2": 1, "-3": 0}, "capture_of_a_carrier": {"charge_before": 0, "captures": "electron", "zero_phonon_line_eV": 1.66, "relaxation_energy_eV": 0.53, "mean_phonon_energy_meV": 25, "huang_rhys_factor": null, "classical_barrier_to_nonradiative_capture_eV": 0.6, "emission_peak_if_radiative_eV": 1.13, "emission_width_at_300_K_eV": 0.4}}, "structure": {"cell": {"a": 11.923, "b": 5.751, "c": 5.847, "beta": 118.53}, "sites": [["Ag", "4c", 0.1339, 0, 0.871], ["Al", "4c", 0.127, 0.5177, 0.3822], ["Se", "2a", 0, 0.2957, 0], ["S", "2b", 0, 0.7198, 0.5], ["S", "4c", 0.2508, 0.267, 0.7026]], "relaxed_in": "r²SCAN", "starting_structure": "a calculated one from the Open Quantum Materials Database"}, "ground_state": {"method": "r²SCAN", "program": "our DFT code", "energy_above_hull_meV_per_atom": 3, "magnetic_order": "none"}, "notes_on_the_results": {"notes": ["Aligned by the mean electrostatic potential, HSE06's valence-band top lies 0.52 eV below r²SCAN's, and its conduction-band bottom 0.11 eV above r²SCAN's, whose gap is 2.29 eV with the supercell's settings. Unless it is said below, a deep level stays put while those edges move, so its depth changes by that edge's shift.", "At a charge of +1, it has 3 S at 2.29 to 2.43 Å and 1 Se at 2.44 Å, where Al had 3 S at 2.26 Å and 1 Se at 2.38 Å. At a charge of 0, with one unpaired electron and 68% of the atoms' spin on one Se and one S, it has 3 S at 2.12 to 2.47 Å, where Al had 3 S at 2.26 Å and 1 Se at 2.38 Å (of which 1 Se is now 3.00 Å away), and lies 0.7 Å off the site. At a charge of −1, it has 1 Se at 2.31 Å and 2 S at 2.41 Å, where Al had 3 S at 2.26 Å and 1 Se at 2.38 Å (of which 1 S is now 3.25 Å away), and lies 1.0 Å off the site. At a charge of −2, with one unpaired electron and 43% of the atoms' spin on one S, it has 1 S at 2.05 Å and 1 Al at 2.33 Å, where Al had 3 S at 2.26 Å and 1 Se at 2.38 Å (of which 1 Se is now 3.30 Å away and 2 S are now 2.87 to 3.06 Å away), and lies 1.5 Å off the site, and one S atom has moved 0.9 Å away from the defect's site. At a charge of −3, it has 1 S at 2.11 Å and 1 Al at 2.21 Å, where Al had 3 S at 2.26 Å and 1 Se at 2.38 Å (of which 1 Se is now 3.33 Å away and 2 S are now 2.94 to 3.45 Å away), and lies 1.7 Å off the site, and one S atom has moved 1.0 Å away from the defect's site.", "These energies put the crystal 3 meV per atom above its competing phases of other formulas, which is within the functional's error, so it is taken as level with them, which narrows the chemical potentials' range or fixes them.", "At a charge of 0 the defect can capture an electron from the conduction-band bottom, which frees 1.66 eV. The atoms then move, by 10.4 amu^½ Å in mass-weighted distance, and give 0.53 eV to phonons, so the emission peaks at 1.13 eV. Of that relaxation, 0.10 eV is the correction for the cell's size, mostly for the ions' polarisation beyond it. The motion and its forces are only those within the cell. By the forces that set off that motion, the phonons' mean energy is 25 meV, and so the Huang–Rhys factor is 21. That makes the band 0.27 eV wide at half its height in the cold, and 0.40 eV at 300 K. The two states' parabolas cross 0.60 eV up, which is the classical barrier to capture without light. Any error in HSE06's gap passes into these energies. Stiff modes rule the phonons' mean energy, and far softer ones the atoms' motion, so that Huang–Rhys factor can't be trusted. In our tests in GaN, this method's emission peaks were 0.15 to 0.9 eV too low.", "At a charge of +2, where it isn't stable, the last carriers may be the band's own, which only so small a cell holds near the defect. The size correction reaches 2.1 eV, so the energy at a charge of −3 is less sure. The charge −2 is stable by only 0.09 eV, which is within this method's error, so it may not be stable at all. Only the nearest neighbours are listed, so longer bonds may be left out. HSE06 often makes so wide a gap too narrow, by a few tenths of an eV or, in the widest, by over 2 eV, so levels may lie further from one edge or both than is given, and one just inside the true gap may be missed. The edges' error also passes into the formation energies of charged states, and of those with a shallow or localised carrier."]}, "run_times": {"this_property": ["Our DFT code, r²SCAN single point (8 atoms, 60 k-points): 9 s on 4 vCPUs (AMD EPYC).", "Our DFT code, HSE06 single point with band energies (8 atoms, 60 k-points, bands at 3 k-points): 57 s on 16 vCPUs (AMD EPYC).", "Our DFT code, r²SCAN single point with band energies (8 atoms, 5×5×5 k-mesh, bands at 4 k-points): 13 s on 4 vCPUs (AMD EPYC).", "Our DFT code, r²SCAN DFPT Γ-point phonons, permittivity and Born charges with their ground state (8 atoms, 96 k-points, further k-points of its own for the field's response): 37 s on 16 vCPUs (AMD EPYC).", "pydefect, finite-size charge corrections, 38 runs: 2 to 4 s each on 4 vCPUs, summing to 80 s.", "Its runs, timed or not, include those on the perfect crystal, and any on an element, but not those behind its hull of competing phases."]}}